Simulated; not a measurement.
{"formula": "HgZnSe2", "space_group": "Pna2_1", "property": "point defect", "of": {"defect": "Li on Zn's site"}, "method": {"name": "HSE06 supercell at one k-point, with the atoms held where r²SCAN+rVV10 left them after a search in PBEsol, and corrected for its size", "program": "VASP 6.6.1, with our DFT code for the band gap and the permittivities, and pydefect 0.10.1 for the correction", "known_error": "Only two deep acceptors' levels were checked, which were 0.06 and 0.13 eV deeper than measured."}, "notes": ["Charges from +1 to −1 were calculated, in a supercell of 48 atoms whose images lie 9.9 Å apart. There, at one mean-value k-point, away from Γ, VASP relaxed ten defect structures with PBEsol, and then, with r²SCAN+rVV10, the best at each charge that the defect held. A relaxation stops, often at its first step in the second functional, once it is predicted to gain under 4 meV more in the first or 8 meV in the second, and that gain is counted. One that runs out of steps may have up to 50 meV left. The size correction (after Kumagai and Oba) uses a static permittivity of 13.9 to 15.2 by axis.", "Only the nearest neighbours are listed, so longer bonds may be left out.", "A shallow level's depth isn't the hybrid's own, since the model takes its mass and permittivity from the study in r²SCAN.", "The remaining notes are on the crystal's structure and ground state.", "Without spin–orbit coupling, a narrow gap in r²SCAN+rVV10 of a compound of Sb, Te, Hg or Tl can be too wide as well as too narrow."], "caution": "Some of these results are doubtful; see the notes after them.", "structure": {"cell": {"a": 7.162, "b": 8.323, "c": 6.83}, "sites": [["Hg", "4a", 0.0875, 0.1241, 0], ["Zn", "4a", 0.0788, 0.6255, 0.0027], ["Se", "4a", 0.0678, 0.6113, 0.6452], ["Se", "4a", 0.0963, 0.1387, 0.6113]], "relaxed_in": "r²SCAN+rVV10", "starting_structure": "a calculated one from the Alexandria database"}, "values": {"host_band_gap_eV": 1.07, "stable_charges": [0, -1], "transition_levels": [{"charges": "0/-1", "above_valence_band_eV": 0.05, "below_conduction_band_eV": 1.02, "kind": "shallow acceptor"}]}, "ground_state": {"method": "r²SCAN+rVV10", "program": "our DFT code", "energy_above_hull_meV_per_atom": 20, "magnetic_order": "none"}, "notes_on_the_results": {"notes": ["VASP then ran HSE06 on two of the defect's structures and on the perfect cell, with the atoms held. Those are the states that were stable in r²SCAN or might become so, and the hybrid hasn't tested any other charge. The valence-band top is the perfect cell's highest level, moved by r²SCAN's step from its k-point to the true top, and the gap of 1.1 eV is HSE06's by our DFT code. These values leave out spin–orbit coupling, which narrows the ground state's gap by 0.10 eV.", "As the Fermi level rises through the gap, the defect's charge goes from 0 to −1. (0/−1) is shallow: no deeper state of its hole was found, and a hydrogen-like model with a calculated band mass of 0.72 free-electron masses binds it by roughly 0.047 eV. No positive state was found to be stable in the gap.", "Counting from the valence-band top, the study from r²SCAN+rVV10's energies, in the same gap, has (0/−1) shallow, about 0.047 eV from the valence-band top by a hydrogen-like model.", "At a charge of −1, it has 4 Se at 2.46 Å, where Zn had 4 Se at 2.44 Å.", "In HSE06 some of the charge is in a band at a charge of 0, so that state is left out.", "These further numbers aren't settled. A state at a charge of 0 isn't counted, since some of the charge is in a band. If it is counted, then by HSE06's own states, at 0 and −1, (0/−1) lies 0.02 eV above the valence-band top. The energy of so spread a hole depends on the cell. At its one k-point, the perfect crystal's highest filled level lies 0.24 eV below the valence-band top, and the hole gains up to 0.11 eV by exchange with itself.", "Another form of this crystal is 3 meV per atom lower, so this one may be unstable to a distortion that this supercell can't hold."]}, "run_times": {"this_property": ["Our DFT code, r²SCAN single point, 2 runs (16 atoms): 31 s (36 k-points) and 46 s (96 k-points) on 4 vCPUs (AMD EPYC).", "Our DFT code, r²SCAN single point with band energies (16 atoms, 72 k-points, bands at 93 k-points): 37 s on 16 vCPUs (AMD EPYC).", "Our DFT code, r²SCAN single point with band energies, 2 runs (16 atoms, bands at 4 k-points): 30 s (54 k-points) and 61 s (72 k-points) on 4 vCPUs (AMD EPYC).", "Our DFT code, HSE06 single point (16 atoms, 54 k-points): 2.6 min on 32 vCPUs (AMD EPYC).", "Our DFT code, r²SCAN DFPT Γ-point phonons, permittivity and Born charges with their ground state (16 atoms, 96 k-points, further k-points of its own for the field's response): 5.2 min on 16 vCPUs (AMD EPYC).", "pydefect, finite-size charge corrections, 10 runs: 2 s each on 4 vCPUs, summing to 20 s.", "Its runs, timed or not, include those on the perfect crystal, and the semilocal search for the defect's structures."]}}